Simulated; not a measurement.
{"formula": "Y2CoOs3", "space_group": "R-3m", "property": "magnetic ground state among collinear orders", "method": {"name": "r²SCAN", "program": "dft", "known_error": "On metals of V to Ni other than oxides and halides in our tests, it told rightly whether a magnet has a net moment or is an antiferromagnet in 82 of 96, made strong magnets' net moments 14% too large on average, and gave moments to 13 of 22 that have no magnetic order. Its competing phases and elements may have used any of our builds. Put on one zero, their energies agreed within 0.13 meV per atom in nine of ten, but about one magnetic run in fifty ended in another state."}, "notes": ["The moments are spins alone, and a site's is that within a sphere whose radius is about 0.4 of its atom's shortest bond.", "The values with spin–orbit coupling rest on a further run, with no atom moved and the spins started along c. All the others leave it out.", "Moments that are too large can reverse the polarisation's sign, as they do in iron.", "r²SCAN puts the magnetic metals Cr, Fe and Co too low in energy beside many of their compounds, so one that has been made can seem unstable, most of all where that element is among its competing phases.", "In our tests r²SCAN made most magnetic metals' net moments too large, a few by over half. A weak moment can be several times too large, and even a large one may not be real."], "caution": "Some of these results are doubtful; see the notes after them.", "structure": {"cell": {"a": 5.266, "c": 12.99}, "sites": [["Y", "6c", 0, 0, 0.3759], ["Co", "3a", 0, 0, 0], ["Os", "9d", 0.5, 0, 0.5]], "relaxed_in": "r²SCAN", "starting_structure": "a calculated one from the Alexandria database"}, "values": {"magnetic_order": "ferromagnetic", "kind_of_order_is_decided_in_this_method": true, "net_moment_μB_per_formula_unit": 1.12, "magnetisation_T": 0.13, "site_moments_μB": {"Y": -0.07, "Co": 1.5}, "spin_polarisation_at_fermi_level_percent": -32, "with_spin_orbit": {"sizes_of_spin_moments_μB": {"Co": 1.5}, "net_spin_moment_μB_per_formula_unit": 1.16}, "without_it_on_the_same_k_points": {"sizes_of_spin_moments_μB": {"Co": 1.49}, "net_spin_moment_μB_per_formula_unit": 1.06}, "list_of_orders": [{"order": "parallel spins", "energy_meV_per_magnetic_atom": 0}, {"order": "spins opposed in 1/3 of the Co–Co pairs at 5.26 Å and 1/6 at 5.29 Å", "energy_meV_per_magnetic_atom": 7.5}, {"order": "spins opposed in 2/3 of the Co–Co pairs at 5.26 Å and 1/3 at 5.29 Å", "energy_meV_per_magnetic_atom": 18.3}, {"order": "spins opposed in 2/3 of the Co–Co pairs at 5.26 Å and 2/3 at 5.29 Å", "energy_meV_per_magnetic_atom": 83}]}, "ground_state": {"method": "r²SCAN", "program": "dft", "energy_above_hull_meV_per_atom": 13}, "notes_on_the_results": {"notes": ["By their coarse meshes of k-points, the list's energies can be several meV off.", "The polarisation is averaged over about 0.1 eV, and is negative since it favours the minority spin.", "This is the lowest state found from six collinear starts. The list's distances and energies, per Co, are from rougher runs with fewer k-points, on the structure relaxed from parallel spins. With the two compared states relaxed and with the full k-points, the best other state of short period (spins opposed in 2/3 of the pairs at 5.26 Å and 1/3 at 5.29 Å) lies 22 meV per Co higher. An order that turns over less often, as with two layers up and two down, or unevenly, as with one spin in four, lies closer to parallel spins, at +9.9 meV per Co with the full k-points, but isn't counted as the best other state. The list leaves out further states, from +143 up."]}}